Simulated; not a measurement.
{"formula": "RbKSn2Br6", "space_group": "R3", "property": "orbital make-up of the electronic states", "method": {"name": "r²SCAN+rVV10, with Löwdin's projections of the states", "program": "our DFT code", "known_error": "In our tests on 61 crystals, our DFT code and VASP agreed within 0.05 eV on a centre and 1 point on a share nine times in ten, but another choice of orbitals often changes a share by 10 to 60% of itself, and typically moves a centre by 0.1 eV, or by 0.3 for an early metal's d and 0.7 for a metal's p."}, "notes": ["Our DFT code projects the states on free atoms' orbitals, made orthogonal by Löwdin's method, and our own script averages over energy, so counts and shares are approximate.", "A shell's centre is the mean energy of the middle 80% of its filled states, over all its element's atoms, and its marks are the means around their 10% and 90% points. Its count includes its share of the bonds, so a formally empty shell has one too.", "Energies are from the valence-band top, and states are counted down to −17 eV. A shell may have gaps between its marks, so its centre is a mean and needn't be a level. Weight in a distant band can pull a mark far out, and the centre too.", "The shares of the highest filled and the lowest empty state are means over any states that are degenerate with them. Those within 0.3 eV can differ, since a flatter band nearby can outweigh that state.", "The rest of the states lies in shells that aren't named, such as most elements' outer s, or in no orbital, as between the atoms. Most metals' empty p shells aren't projected on, so their neighbours' counts and shares take in part of that weight.", "These states are calculated without spin–orbit coupling, which would split Br 4p, Rb 4p and Sn 5p.", "The remaining notes are on the crystal's structure and ground state.", "The gap of a halide in r²SCAN+rVV10 is typically 25 to 35% too narrow, by our tests.", "With spin–orbit coupling a gap in r²SCAN+rVV10 is usually too narrow, so it needn't be nearer the real one than the gap without."], "caution": "The crystal's structure or ground state is in some doubt; see the notes after the results.", "structure": {"cell": {"a": 8.309, "c": 18.324}, "sites": [["Rb", "3a", 0, 0, 0], ["K", "3a", 0, 0, 0.4858], ["Sn", "3a", 0, 0, 0.2558], ["Sn", "3a", 0, 0, 0.7592], ["Br", "9b", 0.0433, 0.4124, 0.5139], ["Br", "9b", 0.0399, 0.6139, 0.0115]], "relaxed_in": "r²SCAN+rVV10", "starting_structure": "a calculated one from the Alexandria database"}, "values": {"filled_shells": {"Rb 4p": {"electrons_per_atom": 6.0, "centre_eV": -10.56, "lower_mark_eV": -10.6, "upper_mark_eV": -10.5}, "K 3p": {"electrons_per_atom": 6.0, "centre_eV": -13.41, "lower_mark_eV": -13.5, "upper_mark_eV": -13.4}, "Sn 5s": {"electrons_per_atom": 1.9, "centre_eV": -5.33, "lower_mark_eV": -8.2, "upper_mark_eV": -0.7}, "Sn 5p": {"electrons_per_atom": 1.5, "centre_eV": null, "lower_mark_eV": null, "upper_mark_eV": -1.7}, "Br 4p": {"electrons_per_atom": 5.5, "centre_eV": -2.52, "lower_mark_eV": -4.2, "upper_mark_eV": -1.5}}, "shares_within_0.3_eV_of_the_valence_band_top_percent": {"Br 4p": 51, "Sn 5s": 30, "Sn 5p": 16, "the rest": 2}, "shares_within_0.3_eV_of_the_conduction_band_bottom_percent": {"Sn 5p": 77, "Br 4p": 10, "the rest": 13}, "shares_of_the_highest_filled_state_percent": {"Br 4p": 49, "Sn 5s": 30, "Sn 5p": 19, "the rest": 2}, "shares_of_the_lowest_empty_state_percent": {"Sn 5p": 81, "Br 4p": 7, "the rest": 12}}, "ground_state": {"method": "r²SCAN+rVV10", "program": "our DFT code", "energy_above_hull_meV_per_atom": 40, "magnetic_order": "none"}, "notes_on_the_results": {"notes": ["Part of Sn 5p lies far down, among the s bands, which pull its lower mark down to −14.7 eV, and can pull its centre too, which comes out at −4.59 eV, so neither is given as a value.", "The highest energy at which Rb 4p holds most of the states is −10.51 eV, and the next band begins 2.90 eV above that. The highest energy at which K 3p holds most of the states is −13.36 eV, and the next band begins 2.75 eV above that.", "The remaining notes are on the crystal's structure and ground state.", "The crystal's relaxation moved far from the starting structure."]}, "run_times": {"this_property": ["Our DFT code, r²SCAN+rVV10 single point with density of states (10 atoms, 4×4×4 k-mesh, 9×9×9 k-mesh for the density of states): 62 s on 16 vCPUs (Intel Xeon)."]}}